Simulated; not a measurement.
{"formula": "Hf3Ti2Bi4", "space_group": "C2/m", "property": "electric field gradients and quadrupole couplings", "method": {"name": "r²SCAN", "program": "dft", "known_error": "In our tests on 74 crystals, none a known magnet or with a U, 83 quadrupole couplings lay typically 10% from the measured ones, but small ones can be far off, and in four salts with nearly degenerate d orbitals Fe's Mössbauer splittings were mostly 1.6 to 3 times too large."}, "notes": ["The gradients are for atoms at rest. Vzz is the tensor's principal value of largest size. A coupling is the size of eQVzz/h, for the isotope's tabulated quadrupole moment Q (Stone, IAEA, INDC(NDS)-0833, 2021, and for Bi arXiv:2503.19488). A site's number counts its element's sites in the structure's order. The gradients are calculated with harder PAW data than usual, which can change the gradients at elements other than Bi by about a tenth.", "Spin–orbit coupling is left out, which can move the gradients at and beside Hf and Bi. In our tests it moved some heavy elements' by next to nothing, and Bi's in Bi₂Se₃ by over half.", "The gradients are those of the magnetic state, whose order, uneven filling of the orbitals or slight distortion can give a site a gradient or an asymmetry that the structure's symmetry forbids. Where it makes a site's atoms differ, the largest is given. An NQR line leaves out the hyperfine field of that order, which would split it.", "The remaining notes are on the crystal's structure and ground state.", "r²SCAN can give a metal moments that are too large, or that the real one lacks, and can choose the wrong order."], "caution": "Some of these results are doubtful; see the notes after them.", "values": {"sites": {"Hf1": {"Vzz_1e21_V_per_m2": 5.17, "asymmetry": 0.77, "isotope": "177Hf", "quadrupole_coupling_size_MHz": 421, "highest_NQR_line_MHz": 84.6}, "Hf2": {"Vzz_1e21_V_per_m2": -10.9, "asymmetry": 0.03, "isotope": "177Hf", "quadrupole_coupling_size_MHz": 892, "highest_NQR_line_MHz": 191}, "Ti": {"Vzz_1e21_V_per_m2": 1.64, "asymmetry": 0.75, "isotope": "49Ti", "quadrupole_coupling_size_MHz": 9.81, "highest_NQR_line_MHz": 1.98}, "Bi1": {"Vzz_1e21_V_per_m2": -9.66, "asymmetry": 0.38, "Vzz_axis": "at 49° to its shortest bond (to Ti)", "isotope": "209Bi", "quadrupole_coupling_size_MHz": 98.5, "highest_NQR_line_MHz": 16.2}, "Bi2": {"Vzz_1e21_V_per_m2": 7.14, "asymmetry": 0.09, "Vzz_axis": "at 83° to its shortest bond (to Ti)", "isotope": "209Bi", "quadrupole_coupling_size_MHz": 72.9, "highest_NQR_line_MHz": 12.1}}}, "structure": {"cell": {"a": 14.459, "b": 3.907, "c": 9.501, "beta": 128.79}, "sites": [["Hf", "2a", 0, 0, 0], ["Hf", "4i", 0.3545, 0, 0.3242], ["Ti", "4i", 0.3029, 0, 0.6335], ["Bi", "4i", 0.0396, 0, 0.3573], ["Bi", "4i", 0.3309, 0, 0.9619]], "relaxed_in": "r²SCAN", "starting_structure": "a calculated one from the Alexandria database"}, "ground_state": {"method": "r²SCAN", "program": "dft", "energy_above_hull_meV_per_atom": 86, "magnetic_order": "antiferromagnetic"}, "notes_on_the_results": {"notes": ["By Löwdin's projections, Bi1's p orbital along the axis of Vzz holds 1.25 electrons, and the two across it 1.20 each on average; Bi2's p orbital along the axis of Vzz holds 1.19 electrons, and the two across it 1.21 each on average. These counts move charge from anions to cations, so they compare only between sites with like neighbours, and to about 0.03 electron. In our tests an imbalance of under 0.2 electron followed the gradient poorly.", "At Hf1, Hf2 and Ti, a coarser mesh of k-points may change the gradient by up to a quarter, or by 0.04 × 10²¹ V/m² where it is small."]}, "run_times": {"this_property": ["r²SCAN single point with electric field gradients (18 atoms, 440 k-points, spin-polarised, 800 eV cutoff): 9.5 min on 32 vCPUs (Intel Xeon).", "r²SCAN single point with electric field gradients (18 atoms, 216 k-points, spin-polarised, 800 eV cutoff): 7.2 min on 16 vCPUs (Intel Xeon).", "r²SCAN single point (18 atoms, 216 k-points, spin-polarised): 1.7 min on 16 vCPUs (Intel Xeon).", "Together these used 7.5 vCPU-hours."]}}